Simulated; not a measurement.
{"material": "Sn(100) on Ni₂B(101) (CuAl₂ structure)", "family": "metal films on borides", "design": {"metal": "Sn(100)", "substrate": "Ni2B(101)"}, "interface": "Sn(100) on Ni₂B(101) (CuAl₂ structure)", "metal_structure": "β-tin", "model": "A clean film on a clean face, at 0 K. It is strained to a common cell with at least six of its atoms to a layer, and never to a smaller one or a multiple of that, even where the two lattices match, so it usually meets the face at many different sites. The work of adhesion is the work to part them, or twice the metal's surface energy if that is less. The contact angle follows from it by the Young–Dupré equation.", "method": "r²SCAN+rVV10 with PAW at 450 eV, in the DFT code. The learned potential PET-MAD searched for the face's reconstruction and the film's placing, and DFT relaxed the lowest that it found, with the ceramic's lower half held and the film's outer layers rigid. There is no dipole correction. Each material's crystal and surface energy, and an insulator's band edges, were calculated once beforehand, and aren't among this design's timed runs.", "check_against_measurements": {"summary": "The work of adhesion was compared with published wetting, mostly read at second hand (Samsonov 1973, Passerone 2006 and 2007, and others). Nearly all is of liquid drops, whose works were divided by 0.78, the median ratio of the liquids' measured tensions to the calculated surface energies. On 18 pairs, changes were 1.21 J/m² off, against 1.36 for predicting none. All 18 were calculated to wet fully, though 13 were measured at over 90°, perhaps on oxidised faces. Each value is then twice the metal's surface energy, whatever the substrate. With one disputed pair, Cu on TiB₂, the method is no better than predicting no change. The height is unchecked. Those pairs are all on TiB₂, ZrB₂ and HfB₂, so the other borides are unchecked, as are films of Sb, Bi and compounds.", "properties": {"work of adhesion": {"bar": "missed, with an error in a change of 1.21 J/m² where at most 0.45 was allowed, and 55% of signs right where 80% were needed", "least_change_taken_as_resolved": "1.3 J/m²"}}}, "known_limit": "The work to part is the strained film's, while the metal's surface energy is the unstrained one. The contact angle, the cap on the work of adhesion and any interface energy therefore mix the two, and may be biased where the strain changes the film's area by over 5%, as it does in this cell. The size of that bias wasn't calculated.", "caution": "Some of these results are doubtful; see the notes after them.", "work_of_adhesion_J_per_m2": 1.19, "work_to_part_J_per_m2": 2.67, "work_to_part_before_sides_relax_J_per_m2": 3.23, "work_to_part_by_PET_MAD_J_per_m2": 2.23, "given_back_as_sides_relax_J_per_m2": {"film": 0.32, "ceramic": 0.24}, "contact_angle_degrees": 0, "metal_surface_energy_J_per_m2": 0.59, "ceramic_surface_energy_mean_of_both_faces_J_per_m2": 2.85, "first_layer_above_highest_ceramic_atom_angstrom": 1.66, "first_layer_to_nearest_ceramic_atom": {"Sn–Ni": {"least_angstrom": 2.45, "mean_angstrom": 2.54, "film_atoms": 8, "film_atoms_near_the_least": 8, "near_means_within_angstrom": 0.35}, "Sn–B": {"least_angstrom": 2.4, "mean_angstrom": 2.74, "film_atoms": 8, "film_atoms_near_the_least": 4, "near_means_within_angstrom": 0.35}}, "in_the_top_angstrom_of_a_cell_of_the_bare_face": "2 Ni and 1 B", "area_angstrom2": 79.5, "film_principal_strains": [0.048, 0.025], "angle_as_laid_between_film_shortest_in_plane_bond_and_face_shortest_repeat_degrees": 38.0, "k_mesh": [4, 2, 1], "crystals": ["Ni₂B is indexed in I4/mcm, with a = 4.919 Å, c = 4.199 Å, as DFT relaxed it. It started from the Crystallography Open Database's entry 1511265, which PET-MAD relaxed first."], "structure_relaxed_by_PET_MAD": {"cell_angstrom": [[-5.148, 3.915, 0.0], [-10.018, -7.831, 0.0], [0.0, 0.0, 30.131]], "elements": ["Ni", "Ni", "Ni", "Ni", "Ni", "B", "B", "B", "B", "B", "Ni", "Ni", "Ni", "Ni", "Ni", "Ni", "Ni", "Ni", "Ni", "Ni", "B", "B", "B", "B", "B", "Ni", "Ni", "Ni", "Ni", "Ni", "Ni", "Ni", "Ni", "Ni", "Ni", "B", "B", "B", "B", "B", "Ni", "Ni", "Ni", "Ni", "Ni", "Ni", "Ni", "Ni", "Ni", "Ni", "B", "B", "B", "B", "B", "Ni", "Ni", "Ni", "Ni", "Ni", "Ni", "Ni", "Ni", "Ni", "Ni", "B", "B", "B", "B", "B", "Ni", "Ni", "Ni", "Ni", "Ni", "Ni", "Ni", "Ni", "Ni", "Ni", "B", "B", "B", "B", "B", "Ni", "Ni", "Ni", "Ni", "Ni", "Sn", "Sn", "Sn", "Sn", "Sn", "Sn", "Sn", "Sn", "Sn", "Sn", "Sn", "Sn", "Sn", "Sn", "Sn", "Sn", "Sn", "Sn", "Sn", "Sn", "Sn", "Sn", "Sn", "Sn", "Sn", "Sn", "Sn", "Sn", "Sn", "Sn", "Sn", "Sn"], "positions_angstrom": [[-8.805, -0.518, 5.5], [-4.742, -0.518, 5.5], [-0.679, -0.518, 5.5], [-11.782, -4.434, 5.5], [-7.72, -4.434, 5.5], [-10.845, -1.009, 5.764], [-6.782, -1.009, 5.764], [-2.719, -1.009, 5.764], [-13.823, -4.924, 5.764], [-9.76, -4.924, 5.764], [-9.846, -2.883, 5.913], [-5.783, -2.883, 5.913], [-6.868, 1.032, 5.913], [-2.805, 1.032, 5.913], [-8.761, -6.798, 5.913], [-7.826, -2.293, 6.981], [-3.764, -2.293, 6.981], [-4.848, 1.622, 6.981], [-10.804, -6.208, 6.981], [-11.889, -2.293, 6.981], [-6.775, -4.103, 7.244], [-7.86, -0.188, 7.244], [-3.797, -0.188, 7.244], [-14.9, -4.103, 7.244], [-10.838, -4.103, 7.244], [-9.895, -0.715, 7.56], [-5.832, -0.715, 7.56], [-1.769, -0.715, 7.56], [-12.873, -4.63, 7.56], [-8.81, -4.63, 7.56], [-9.897, -2.791, 8.609], [-5.834, -2.791, 8.609], [-6.919, 1.124, 8.609], [-2.857, 1.124, 8.609], [-8.812, -6.707, 8.609], [-7.861, -3.292, 8.866], [-8.946, 0.624, 8.866], [-4.883, 0.624, 8.866], [-0.82, 0.624, 8.866], [-11.924, -3.292, 8.866], [-7.918, -1.2, 9.126], [-3.856, -1.2, 9.126], [-4.941, 2.716, 9.126], [-10.896, -5.115, 9.126], [-6.833, -5.115, 9.126], [-9.969, -0.632, 10.218], [-5.908, -0.628, 10.236], [-1.846, -0.639, 10.232], [-12.954, -4.556, 10.214], [-8.886, -4.554, 10.202], [-8.937, -2.467, 10.455], [-4.876, -2.472, 10.472], [-5.969, 1.449, 10.483], [-1.911, 1.437, 10.45], [-13.006, -2.468, 10.468], [-10.96, -2.964, 10.734], [-6.888, -2.954, 10.748], [-7.982, 0.967, 10.753], [-3.937, 0.969, 10.75], [-9.885, -6.888, 10.734], [-8.017, -1.126, 11.786], [-3.984, -1.129, 11.798], [-5.073, 2.781, 11.829], [-11.032, -5.057, 11.769], [-6.907, -5.043, 11.772], [-10.032, -1.639, 12.124], [-5.985, -1.645, 12.157], [-7.091, 2.278, 12.173], [-3.026, 2.283, 12.168], [-8.941, -5.553, 12.065], [-8.947, -3.426, 12.324], [-4.857, -3.451, 12.375], [-6.005, 0.481, 12.406], [-1.968, 0.494, 12.37], [-12.994, -3.448, 12.353], [-10.991, -2.905, 13.548], [-6.9, -2.935, 13.559], [-8.013, 1.03, 13.673], [-3.984, 1.062, 13.628], [-9.908, -6.813, 13.419], [-11.081, -0.871, 13.523], [-7.054, -0.866, 13.517], [-2.998, -0.806, 13.477], [-4.041, 3.118, 13.521], [-10.002, -4.782, 13.431], [-9.001, -1.415, 13.983], [-4.985, -1.32, 14.027], [-6.09, 2.715, 14.053], [-11.993, -5.201, 14.006], [-7.995, -5.174, 13.887], [-12.473, -2.792, 15.686], [-14.62, 0.131, 15.533], [-18.256, -5.025, 15.858], [-21.149, -3.286, 15.52], [-10.034, 0.29, 15.498], [-12.424, 2.022, 15.945], [-18.799, -1.574, 15.982], [-16.004, -3.01, 15.751], [-10.009, -0.015, 18.721], [-12.631, 1.996, 18.967], [-16.254, -2.925, 18.823], [-18.915, -0.994, 18.972], [-12.035, -2.332, 18.718], [-14.592, -0.365, 18.755], [-18.209, -5.352, 18.878], [-20.824, -3.375, 18.864], [-12.785, -1.76, 21.697], [-15.359, 0.198, 21.697], [-19.081, -4.696, 21.697], [-21.655, -2.739, 21.697], [-11.567, 1.176, 21.697], [-14.141, 3.134, 21.697], [-17.863, -1.76, 21.697], [-15.29, -3.718, 21.697], [-9.637, -0.292, 24.631], [-12.211, 1.666, 24.631], [-15.933, -3.228, 24.631], [-18.507, -1.271, 24.631], [-12.141, -2.249, 24.631], [-14.715, -0.292, 24.631], [-18.438, -5.186, 24.631], [-21.012, -3.228, 24.631]]}, "structure_relaxed_by_DFT": {"cell_angstrom": [[-5.148, 3.915, 0.0], [-10.018, -7.831, 0.0], [0.0, 0.0, 30.131]], "elements": ["Ni", "Ni", "Ni", "Ni", "Ni", "B", "B", "B", "B", "B", "Ni", "Ni", "Ni", "Ni", "Ni", "Ni", "Ni", "Ni", "Ni", "Ni", "B", "B", "B", "B", "B", "Ni", "Ni", "Ni", "Ni", "Ni", "Ni", "Ni", "Ni", "Ni", "Ni", "B", "B", "B", "B", "B", "Ni", "Ni", "Ni", "Ni", "Ni", "Ni", "Ni", "Ni", "Ni", "Ni", "B", "B", "B", "B", "B", "Ni", "Ni", "Ni", "Ni", "Ni", "Ni", "Ni", "Ni", "Ni", "Ni", "B", "B", "B", "B", "B", "Ni", "Ni", "Ni", "Ni", "Ni", "Ni", "Ni", "Ni", "Ni", "Ni", "B", "B", "B", "B", "B", "Ni", "Ni", "Ni", "Ni", "Ni", "Sn", "Sn", "Sn", "Sn", "Sn", "Sn", "Sn", "Sn", "Sn", "Sn", "Sn", "Sn", "Sn", "Sn", "Sn", "Sn", "Sn", "Sn", "Sn", "Sn", "Sn", "Sn", "Sn", "Sn", "Sn", "Sn", "Sn", "Sn", "Sn", "Sn", "Sn", "Sn"], "positions_angstrom": [[-8.805, -0.518, 5.5], [-4.742, -0.518, 5.5], [-0.679, -0.518, 5.5], [-11.782, -4.434, 5.5], [-7.72, -4.434, 5.5], [-10.845, -1.009, 5.764], [-6.782, -1.009, 5.764], [-2.719, -1.009, 5.764], [-13.823, -4.924, 5.764], [-9.76, -4.924, 5.764], [-9.846, -2.883, 5.913], [-5.783, -2.883, 5.913], [-6.868, 1.032, 5.913], [-2.805, 1.032, 5.913], [-8.761, -6.798, 5.913], [-7.826, -2.293, 6.981], [-3.764, -2.293, 6.981], [-4.848, 1.622, 6.981], [-10.804, -6.208, 6.981], [-11.889, -2.293, 6.981], [-6.775, -4.103, 7.244], [-7.86, -0.188, 7.244], [-3.797, -0.188, 7.244], [-14.9, -4.103, 7.244], [-10.838, -4.103, 7.244], [-9.895, -0.715, 7.56], [-5.832, -0.715, 7.56], [-1.769, -0.715, 7.56], [-12.873, -4.63, 7.56], [-8.81, -4.63, 7.56], [-9.897, -2.791, 8.609], [-5.834, -2.791, 8.609], [-6.919, 1.124, 8.609], [-2.857, 1.124, 8.609], [-8.812, -6.707, 8.609], [-7.861, -3.292, 8.866], [-8.946, 0.624, 8.866], [-4.883, 0.624, 8.866], [-0.82, 0.624, 8.866], [-11.924, -3.292, 8.866], [-7.918, -1.2, 9.126], [-3.856, -1.2, 9.126], [-4.941, 2.716, 9.126], [-10.896, -5.115, 9.126], [-6.833, -5.115, 9.126], [-9.971, -0.635, 10.211], [-5.913, -0.633, 10.229], [-1.849, -0.642, 10.222], [-12.956, -4.558, 10.207], [-8.887, -4.549, 10.2], [-8.94, -2.469, 10.452], [-4.877, -2.48, 10.452], [-5.965, 1.442, 10.465], [-1.908, 1.434, 10.433], [-12.998, -2.473, 10.447], [-10.958, -2.968, 10.729], [-6.892, -2.958, 10.743], [-7.985, 0.962, 10.745], [-3.94, 0.965, 10.739], [-9.88, -6.888, 10.724], [-8.016, -1.127, 11.772], [-3.993, -1.13, 11.777], [-5.069, 2.784, 11.806], [-11.024, -5.058, 11.754], [-6.9, -5.042, 11.754], [-10.025, -1.64, 12.096], [-5.984, -1.645, 12.133], [-7.092, 2.283, 12.114], [-3.016, 2.286, 12.125], [-8.925, -5.548, 12.027], [-8.95, -3.428, 12.32], [-4.874, -3.45, 12.351], [-6.007, 0.485, 12.38], [-1.975, 0.507, 12.335], [-12.98, -3.451, 12.326], [-10.982, -2.891, 13.56], [-6.882, -2.93, 13.603], [-8.019, 1.047, 13.634], [-3.992, 1.098, 13.632], [-9.884, -6.815, 13.377], [-11.079, -0.876, 13.502], [-7.046, -0.854, 13.486], [-3.004, -0.785, 13.433], [-4.034, 3.117, 13.501], [-10.004, -4.792, 13.419], [-8.992, -1.392, 13.973], [-4.969, -1.291, 14.019], [-6.134, 2.761, 13.993], [-11.981, -5.195, 13.982], [-7.984, -5.178, 13.858], [-12.594, -2.915, 15.591], [-14.502, 0.263, 15.436], [-18.208, -4.98, 15.817], [-21.078, -3.184, 15.444], [-10.042, 0.348, 15.41], [-12.361, 2.168, 15.935], [-18.466, -1.857, 16.072], [-15.765, -3.096, 15.728], [-10.066, -0.005, 18.482], [-12.707, 2.029, 18.887], [-16.207, -2.981, 18.716], [-18.901, -1.0, 18.887], [-12.122, -2.301, 18.516], [-14.687, -0.302, 18.504], [-18.254, -5.382, 18.747], [-20.906, -3.322, 18.694], [-12.783, -1.765, 21.599], [-15.357, 0.193, 21.599], [-19.08, -4.701, 21.599], [-21.654, -2.744, 21.599], [-11.566, 1.172, 21.599], [-14.14, 3.129, 21.599], [-17.862, -1.765, 21.599], [-15.288, -3.722, 21.599], [-9.635, -0.296, 24.532], [-12.209, 1.661, 24.532], [-15.931, -3.233, 24.532], [-18.505, -1.275, 24.532], [-12.14, -2.254, 24.532], [-14.714, -0.296, 24.532], [-18.436, -5.191, 24.532], [-21.01, -3.233, 24.532]]}, "work_of_adhesion_is_capped": "The calculated work to part is larger than the metal's own work of cohesion, so the work of adhesion is the latter. The work to part is the interface's, and a margin of under about 0.1 J/m² doesn't settle which would break first.", "notes_on_the_results": {"warnings": ["The first layer's atoms have moved sideways against one another by 1.0 Å in rms, so that layer has turned or rearranged under the rest of the film, and the results are for that structure. In PET-MAD this placing takes 2.23 J/m² to part, against a median of 2.21 for all 16.", "Relaxed from where they part, the two sides would give 2.80 J/m². The work to part is less, since a side lies lower when it's relaxed as it was first made."]}, "run_times": ["search of a film's placings with PET-MAD (122 atoms): 127 s on 16 vCPUs (AMD EPYC).", "r²SCAN+rVV10 relaxation of a slab, 5 runs (32 to 122 atoms): 40 to 541 s each on 16 vCPUs (AMD EPYC)."]}